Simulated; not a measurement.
{"formula": "NiCoP2S6", "space_group": "C2", "property": "band gap and magnetic moments under pressure", "method": {"name": "r²SCAN+rVV10, from cells of slightly less and more volume with the shape and atoms relaxed, at 0 K", "program": "dft", "known_error": "In our tests of r²SCAN on nine mostly stiff crystals without moments, the gap's dE/d ln V was on average 1.0 eV from the measured one and its dE/dP 7 meV per GPa, though a soft crystal's error per GPa can be many times that, and those tests say nothing of a magnet's slopes."}, "notes": ["Its molecules, chains or layers are only weakly bound to one another, so the modulus, and any slope per GPa, is rough.", "The remaining notes are on the crystal's structure and ground state.", "Without a U, the gap in r²SCAN+rVV10 of a compound with moments on an open d shell can be several times too narrow.", "r²SCAN+rVV10 can choose the wrong magnetic order, or give one to a crystal that really has none."], "values": {"gap_slope_with_pressure_meV_per_GPa": -39.8, "gap_slope_with_log_volume_eV": 1.18, "least_direct_gap_slope_with_log_volume_eV": 1.16, "log_moment_slope_with_log_volume": 0.09, "hydrostatic_bulk_modulus_GPa": 29.7}, "structure": {"cell": {"a": 5.844, "b": 10.13, "c": 6.621, "beta": 107.02}, "sites": [["Ni", "2a", 0, 0, 0], ["Co", "2a", 0, 0.3334, 0], ["P", "4c", 0.0579, 0.6665, 0.1712], ["S", "4c", 0.2405, 0.164, 0.2414], ["S", "4c", 0.2544, 0.4977, 0.241], ["S", "4c", 0.253, 0.3378, 0.7584]], "relaxed_in": "r²SCAN+rVV10", "starting_structure": "a calculated one from the Alexandria database"}, "ground_state": {"method": "r²SCAN+rVV10", "program": "dft", "energy_above_hull_meV_per_atom": 26, "band_gap_eV": 1.05, "magnetic_order": "antiferromagnetic"}, "notes_on_the_results": {"notes": ["With 2% less and more volume (steps of 0.02 in ln V), and the shape and atoms relaxed, in the same magnetic order, the pressure changes by +0.66 and −0.53 GPa, which is a bulk modulus of 29.7 GPa. Each 1% of volume changes a by 0.13%, b by 0.12% and c by 0.70%, and the angles too.", "The r²SCAN+rVV10 gap changes by −25 meV when squeezed and by +23 meV when stretched, so dE/d ln V is 1.18 eV and dE/dP is −39.8 meV per GPa.", "The least direct gap changes by −24 meV when squeezed and by +22 meV when stretched, so its dE/d ln V is 1.16 eV and its dE/dP is −39.1 meV per GPa.", "The integral of the spin density's size, which is 0.48 μB per atom, changes by −0.18% when squeezed and by +0.16% when stretched, so d ln m/d ln V is 0.09."]}, "run_times": {"this_property": ["r²SCAN+rVV10 relaxation in a fixed cell, 7 runs (20 atoms, 96 k-points, spin-polarised): from 29 s (1 step) to 63 s (5 steps) on 16 vCPUs (AMD EPYC), summing to 5.8 min.", "r²SCAN+rVV10 single point with band energies, 3 runs (20 atoms, 96 k-points, spin-polarised): from 24 s (bands at 39 k-points) to 59 s (bands at 38 k-points) on 16 vCPUs, summing to 1.8 min.", "Together these used 2.0 vCPU-hours."]}}